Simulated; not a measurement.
{"formula": "FeAlF6", "space_group": "P-31c", "property": "Bader charges", "method": {"name": "r²SCAN+U (U = 2.5 eV on Fe), with Bader's analysis of the density", "program": "our DFT code", "known_error": "In our tests on over 100 crystals, our DFT code's and VASP's mean charges of an element differed by 0.01 e in the median, and by about 0.3 e at most, in perchlorates, where our DFT code's match a calculation with all the electrons."}, "notes": ["A Bader charge is not an oxidation state: in a salt it's usually smaller, and in an alloy it also counts how the atoms share the space.", "Our own script averages the atoms' charges, and gives any maximum of the density on a bond between two like atoms of a non-metal or metalloid to those atoms.", "The remaining notes are on the crystal's structure and ground state.", "In our tests on five chlorides and bromides, the gap in r²SCAN with a U was up to 1.5 eV too narrow. We have tested no fluoride, whose gap may be several eV too narrow.", "r²SCAN+U can choose the wrong magnetic order, or give one to a crystal that really has none."], "caution": "The crystal's structure or ground state is in some doubt; see the notes after the results.", "structure": {"cell": {"a": 4.797, "c": 8.834}, "sites": [["Fe", "2c", "1/3", "2/3", 0.25], ["Al", "2b", 0, 0, 0], ["F", "12i", 0.0319, 0.3223, 0.1187]], "relaxed_in": "r²SCAN+U (U = 2.5 eV on Fe)", "starting_structure": "a calculated one from the Alexandria database"}, "values": {"mean_charges_e": {"Fe": 2.2, "Al": 2.65, "F": -0.81}, "mean_basin_volumes_Å3": {"Fe": 7.3, "Al": 3.0, "F": 13.0}}, "ground_state": {"method": "r²SCAN+U", "program": "our DFT code", "energy_above_hull_meV_per_atom": 30, "magnetic_order": "antiferromagnetic"}, "notes_on_the_results": {"notes": ["The remaining notes are on the crystal's structure and ground state.", "Another structure of this formula, one from Alexandria in space group R-3, lies 17 meV per atom below the crystal."]}, "run_times": {"this_property": ["Our DFT code, r²SCAN+U single point with Bader charges (16 atoms, 320 k-points, spin-polarised): 18 s on 16 vCPUs (AMD EPYC)."]}}